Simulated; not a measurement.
{"formula": "BaRh2Ga2", "space_group": "I4/mmm", "property": "electric field gradients and quadrupole couplings", "method": {"name": "r²SCAN", "program": "dft", "known_error": "In our tests on 74 crystals, 83 quadrupole couplings of various elements lay typically 10% from the measured ones, and within 25% four times in five, though small ones can be far off."}, "notes": ["The gradients are for atoms at rest. Vzz is the tensor's principal value of largest size. A coupling is the size of eQVzz/h, for the isotope's tabulated quadrupole moment Q (Stone, IAEA, INDC(NDS)-0833, 2021)."], "caution": "Some of these results are doubtful; see the notes after them.", "values": {"sites": {"Ba": {"Vzz_1e21_V_per_m2": -15.2, "asymmetry": 0.0, "isotope": "137Ba", "quadrupole_coupling_size_MHz": 86.6, "highest_NQR_line_MHz": 43.3}, "Rh": {"Vzz_1e21_V_per_m2": 6.38, "asymmetry": 0.0}, "Ga": {"Vzz_1e21_V_per_m2": 3.15, "asymmetry": 0.0, "Vzz_axis": "along c", "isotope": "69Ga", "quadrupole_coupling_size_MHz": 13.0, "highest_NQR_line_MHz": 6.52}}}, "structure": {"cell": {"a": 4.424, "c": 10.597}, "sites": [["Ba", "2a", 0, 0, 0], ["Rh", "4d", 0, 0.5, 0.25], ["Ga", "4e", 0, 0, 0.3535]], "relaxed_in": "r²SCAN", "starting_structure": "a calculated one from the Open Quantum Materials Database"}, "ground_state": {"method": "r²SCAN", "program": "dft", "energy_above_hull_meV_per_atom": 37, "magnetic_order": "none"}, "notes_on_the_results": {"notes": ["By Löwdin's projections, Ga's p orbital along the axis of Vzz holds 0.73 electrons, and the two across it 0.68 each on average. These counts move charge from anions to cations, so they compare only between sites with like neighbours, and to about 0.03 electron. In our tests an imbalance of under 0.2 electron followed the gradient poorly.", "At Ba and Rh, a coarser mesh of k-points may change the gradient by up to a quarter, or by 0.04 × 10²¹ V/m² where it is small.", "The remaining notes are on the crystal's structure and ground state.", "The crystal lies 37 meV per atom above another structure of this formula, one built by analogy with a form of SrRh₂Ga₂, in space group Fddd."]}, "run_times": {"this_property": ["r²SCAN single point with electric field gradients, 2 runs (5 atoms): 27 s (1,944 k-points) and 51 s (4,000 k-points) on 4 vCPUs (Intel Xeon).", "r²SCAN single point (5 atoms, 864 k-points): 19 s on 4 vCPUs (Intel Xeon).", "Together these used 6.5 vCPU-minutes."]}}